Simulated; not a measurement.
{"formula": "YAuSnSeS2", "space_group": "Cmcm", "property": "refractive index and optical absorption", "method": {"name": "r²SCAN+rVV10 by independent particles, moved to HSE06's gap, without excitons, local fields, phonons or spin–orbit coupling", "program": "dft", "known_error": "In our tests on 54 crystals with direct gaps over 1.2 eV, it missed the refractive index measured below the gap by 3% on average, while Abbe numbers were about a quarter too high, and absorption near the edge was often only half the measured."}, "notes": ["If p, d or f levels of Au form a band edge, spin–orbit coupling mixes them, which can brighten a weak or forbidden transition, though not one that parity forbids, and can shrink the spread between polarisations."], "caution": "Some of these results are doubtful; see the notes after them.", "structure": {"cell": {"a": 4.072, "b": 14.024, "c": 10.43}, "sites": [["Y", "4a", 0, 0, 0], ["Au", "4c", 0, 0.3531, 0.25], ["Sn", "4c", 0, 0.7028, 0.25], ["Se", "4c", 0, 0.0676, 0.25], ["S", "8f", 0, 0.3684, 0.0257]], "relaxed_in": "r²SCAN+rVV10", "starting_structure": "a calculated one from the Open Quantum Materials Database"}, "values": {"refractive_index_at_long_wavelengths": 3.23, "electronic_permittivity": 10.4, "refractive_index_at_589_nm": 4.46, "refractive_index_at_589_nm_by_polarisation": {"along a": 4.58, "along b": 4.8, "along c": 4.0}, "birefringence_at_long_wavelengths": 0.12, "birefringence_at_589_nm": 0.805, "abbe_number": null, "onset_of_direct_absorption_at_1_per_μm_eV": 1.79, "onset_above_band_gap_eV": 0.87, "onset_of_direct_absorption_at_10_per_μm_eV": 2.1, "direct_absorption_at_589_nm_per_μm": 11, "efficiency_of_an_ideal_solar_cell_0.5_μm_thick_by_direct_absorption_percent": 13.1}, "ground_state": {"method": "r²SCAN+rVV10", "program": "dft", "energy_above_hull_meV_per_atom": 112, "magnetic_order": "none"}, "notes_on_the_results": {"notes": ["Every transition is moved up by 0.28 eV, which makes the least direct gap 1.37 eV, as in HSE06. The band gap in HSE06 is 0.92 eV, and without phonons nothing is absorbed between the two.", "The transition across r²SCAN+rVV10's least direct gap, at Γ, is forbidden or nearly so: its Kane energy 2|p|²/m is under 0.01 eV. The first transition at that point whose mean Kane energy is 1 eV or more lies 0.58 eV higher.", "Direct absorption that is under 1 per μm, but can still matter in a thick piece, begins at the least direct gap of 1.37 eV.", "Some polarisation reaches 1 per μm at 1.55 eV, and at 2.03 eV all of them do, a spread of 0.47 eV. By axis, it is first reached at 2.03 eV along a, 1.55 eV along b and 1.98 eV along c.", "Up to 8 eV, the mean ε₂, smoothed by 0.1 eV, has peaks of 13 at 3.0 eV and 14 at 4.0 eV.", "Light of 589 nm lies above the direct gap, so the index there is the real part of a complex one, which we haven't tested and which can change fast with the wavelength. The mean index doesn't rise from 656 nm to 486, where it is 4.00 and 3.80, so it has no Abbe number.", "Sunlight (AM1.5G) offers 52.1 mA/cm² above the band gap of 0.92 eV, of which a film 500 nm thick on a mirror, with no reflection at its front, absorbs 23.3 by direct transitions. With only the radiative loss of a perfect absorber with that gap, a film's efficiency would be 13.1%. With so indirect a gap a real film also absorbs with a phonon's help, as silicon does, and could be far more efficient.", "Spin–orbit coupling, which is left out, narrows the least direct gap by 0.06 eV, and may move the onsets by as much.", "The onsets share the error of HSE06's gap. In our tests on 27 semiconductors to which it gave under 1 eV, HSE06 missed the measured gap by 0.2 eV on average.", "The remaining notes are on the crystal's structure and ground state.", "At its size, the gap in r²SCAN+rVV10 is typically 20 to 40% too narrow, by our tests, and can be under half the real one."]}, "run_times": {"this_property": ["HSE06 single point with band energies (12 atoms, 81 k-points, bands at 4 k-points): 28 s on 16 vCPUs (AMD EPYC).", "r²SCAN+rVV10 single point with independent-particle optics (12 atoms, 120 k-points, 60-point k-mesh for the optics, 137 bands, k·p interpolation between the k-points): 73 s on 4 vCPUs (AMD EPYC).", "r²SCAN+rVV10 single point with independent-particle optics (12 atoms, 120 k-points, 1 k-point for the optics, 29 empty bands): 34 s on 4 vCPUs (AMD EPYC).", "Together these used 15 vCPU-minutes."]}}